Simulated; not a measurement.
{"material": "amorphous Lu₀.₇Hf₀.₃O₁.₆₅ on GaN", "family": "amorphous insulators on GaN and silicon carbide", "design": {"channel": "GaN", "host": "Lu", "guest": "Hf", "share": 0.3, "nitrogen": 0}, "what": "one periodic stack of amorphous Lu₀.₇Hf₀.₃O₁.₆₅ and GaN(0001), with two interfaces", "formula": "Ga120Hf12Lu28H18N120O75", "method": "Quenched from the melt with the learned potential PET-MAD, and partly relaxed in r²SCAN with the channel's inner planes held. The barriers use this stack's line-up, HSE06 edges for the channel, and dielectric-dependent PBE0 edges for the vibrating glass. The channel is two mirrored halves, whose backs are capped with hydrogen and face each other across a gap.", "check_against_measurements": {"summary": "Barriers for holes were compared with 18 photoemission values from three groups, mostly of simple oxides on GaN. A change of insulator within one group's values was 0.63 eV off, against 1.03 eV for predicting no change, but among the metal oxides alone it was hardly better than predicting no change. Barriers for electrons failed the same check (1.6 eV off, no better than no change), and oxynitrides, the interface's own dipole and the other properties are unchecked.", "properties": {"barrier for holes": {"bar": "missed, with an error in a change of 0.63 eV, where 0.5 was allowed and predicting no change gives 1.03", "least_change_taken_as_resolved": "0.65 eV"}}, "failed": {"barrier for electrons": "an error in a change of 1.63 eV, against a bar of 0.50 and 1.60 for predicting no change"}}, "known_limit": "Against 12 measured cases on GaN and SiC, ten of this method's conduction edges were within about 0.8 eV, as often high as low. MgO's was about 3 eV too low, and that of an oxide of Al and Ti 1.5 eV too high. So a change in the barrier for electrons between insulators was no better than predicting none.", "caveats": ["By our own rule, a cell is partly crystallised if its cations' strongest Bragg peak is over half a perfect crystal's. Glassy ones have 0.15 to 0.4 of it, and some lie between.", "The hybrid's gaps of these glasses can miss those of real films by about 2 eV either way. Silica's is 9.9 eV against a measured 8.9 (Afanas'ev and Stesmans, 2000), and MgO's barriers on GaN are 2.3 eV for holes and 0.1 for electrons, against a measured 1.2 and 2.8 (Supardan and colleagues, 2019)."], "quench_ps": 13.8, "partly_crystallised": false, "strongest_bragg_peak_of_the_cations": 0.25, "barriers_ev": {"electrons": 1.3, "holes": 1.34}, "r2scan_gap_at_one_k_point_ev": 2.355, "largest_force_left_ev_angstrom": 0.095, "structure_from_learned_potential": {"lattice_angstrom": [[9.567, 5.524, 0.0], [-9.567, 5.524, 0.0], [0.0, 0.0, 45.042]], "sites_fractional": [["Ga", 0.9917, 0.4994, 0.6218], ["Ga", 0.1631, 0.8349, 0.6182], ["Ga", 0.0002, 0.0009, 0.6236], ["Ga", 0.1623, 0.3386, 0.6229], ["Ga", 0.3292, 0.6681, 0.6218], ["Ga", 0.3299, 0.1726, 0.6228], ["Ga", 0.4958, 0.5059, 0.6243], ["Ga", 0.6612, 0.8345, 0.6223], ["Ga", 0.4999, 0.0132, 0.6234], ["Ga", 0.6619, 0.3408, 0.6232], ["Ga", 0.8328, 0.6739, 0.6222], ["Ga", 0.8315, 0.1684, 0.6207], ["N", 0.1623, 0.6636, 0.6075], ["N", 0.3319, 0.0068, 0.6079], ["N", 0.1614, 0.17, 0.609], ["N", 0.3309, 0.503, 0.6086], ["N", 0.4959, 0.8402, 0.6096], ["N", 0.497, 0.3402, 0.609], ["N", 0.6628, 0.6697, 0.6086], ["N", 0.8314, 0.999, 0.6092], ["N", 0.6661, 0.1752, 0.6086], ["N", 0.8282, 0.5046, 0.6083], ["N", 0.9968, 0.8379, 0.6071], ["N", 0.9964, 0.3349, 0.6075], ["Ga", 0.1661, 0.6653, 0.5645], ["Ga", 0.3341, 0.0018, 0.5648], ["Ga", 0.1658, 0.1668, 0.5655], ["Ga", 0.3334, 0.5, 0.5653], ["Ga", 0.4995, 0.8345, 0.5655], ["Ga", 0.4998, 0.3345, 0.5655], ["Ga", 0.6659, 0.6665, 0.5654], ["Ga", 0.8336, 0.9994, 0.5654], ["Ga", 0.6664, 0.168, 0.5652], ["Ga", 0.8325, 0.5003, 0.5651], ["Ga", 0.9988, 0.834, 0.5644], ["Ga", 0.0001, 0.3337, 0.5647], ["N", 0.0, 0.5, 0.551], ["N", 0.1667, 0.8333, 0.551], ["N", 0.0, 0.0, 0.551], ["N", 0.1667, 0.3333, 0.551], ["N", 0.3333, 0.6667, 0.551], ["N", 0.3333, 0.1667, 0.551], ["N", 0.5, 0.5, 0.551], ["N", 0.6667, 0.8333, 0.551], ["N", 0.5, 0.0, 0.551], ["N", 0.6667, 0.3333, 0.551], ["N", 0.8333, 0.6667, 0.551], ["N", 0.8333, 0.1667, 0.551], ["Ga", 0.0, 0.5, 0.5076], ["Ga", 0.1667, 0.8333, 0.5076], ["Ga", 0.0, 0.0, 0.5076], ["Ga", 0.1667, 0.3333, 0.5076], ["Ga", 0.3333, 0.6667, 0.5076], ["Ga", 0.3333, 0.1667, 0.5076], ["Ga", 0.5, 0.5, 0.5076], ["Ga", 0.6667, 0.8333, 0.5076], ["Ga", 0.5, 0.0, 0.5076], ["Ga", 0.6667, 0.3333, 0.5076], ["Ga", 0.8333, 0.6667, 0.5076], ["Ga", 0.8333, 0.1667, 0.5076], ["N", 0.1667, 0.6667, 0.4934], ["N", 0.3333, 1.0, 0.4934], ["N", 0.1667, 0.1667, 0.4934], ["N", 0.3333, 0.5, 0.4934], ["N", 0.5, 0.8333, 0.4934], ["N", 0.5, 0.3333, 0.4934], ["N", 0.6667, 0.6667, 0.4934], ["N", 0.8333, 1.0, 0.4934], ["N", 0.6667, 0.1667, 0.4934], ["N", 0.8333, 0.5, 0.4934], ["N", 0.0, 0.8333, 0.4934], ["N", 1.0, 0.3333, 0.4934], ["Ga", 0.1667, 0.6667, 0.4499], ["Ga", 0.3333, 1.0, 0.4499], ["Ga", 0.1667, 0.1667, 0.4499], ["Ga", 0.3333, 0.5, 0.4499], ["Ga", 0.5, 0.8333, 0.4499], ["Ga", 0.5, 0.3333, 0.4499], ["Ga", 0.6667, 0.6667, 0.4499], ["Ga", 0.8333, 1.0, 0.4499], ["Ga", 0.6667, 0.1667, 0.4499], ["Ga", 0.8333, 0.5, 0.4499], ["Ga", 0.0, 0.8333, 0.4499], ["Ga", 1.0, 0.3333, 0.4499], ["N", 0.0, 0.5, 0.4357], ["N", 0.1667, 0.8333, 0.4357], ["N", 0.0, 0.0, 0.4357], ["N", 0.1667, 0.3333, 0.4357], ["N", 0.3333, 0.6667, 0.4357], ["N", 0.3333, 0.1667, 0.4357], ["N", 0.5, 0.5, 0.4357], ["N", 0.6667, 0.8333, 0.4357], ["N", 0.5, 0.0, 0.4357], ["N", 0.6667, 0.3333, 0.4357], ["N", 0.8333, 0.6667, 0.4357], ["N", 0.8333, 0.1667, 0.4357], ["Ga", 0.0, 0.5, 0.3923], ["Ga", 0.1667, 0.8333, 0.3923], ["Ga", 0.0, 0.0, 0.3923], ["Ga", 0.1667, 0.3333, 0.3923], ["Ga", 0.3333, 0.6667, 0.3923], ["Ga", 0.3333, 0.1667, 0.3923], ["Ga", 0.5, 0.5, 0.3923], ["Ga", 0.6667, 0.8333, 0.3923], ["Ga", 0.5, 0.0, 0.3923], ["Ga", 0.6667, 0.3333, 0.3923], ["Ga", 0.8333, 0.6667, 0.3923], ["Ga", 0.8333, 0.1667, 0.3923], ["N", 0.1667, 0.6667, 0.3781], ["N", 0.3333, 1.0, 0.3781], ["N", 0.1667, 0.1667, 0.3781], ["N", 0.3333, 0.5, 0.3781], ["N", 0.5, 0.8333, 0.3781], ["N", 0.5, 0.3333, 0.3781], ["N", 0.6667, 0.6667, 0.3781], ["N", 0.8333, 1.0, 0.3781], ["N", 0.6667, 0.1667, 0.3781], ["N", 0.8333, 0.5, 0.3781], ["N", 0.0, 0.8333, 0.3781], ["N", 1.0, 0.3333, 0.3781], ["H", 0.3333, 1.0, 0.3554], ["H", 0.1667, 0.1667, 0.3554], ["H", 0.3333, 0.5, 0.3554], ["H", 0.5, 0.8333, 0.3554], ["H", 0.6667, 0.6667, 0.3554], ["H", 0.6667, 0.1667, 0.3554], ["H", 0.8333, 0.5, 0.3554], ["H", 0.0, 0.8333, 0.3554], ["H", 1.0, 0.3333, 0.3554], ["Ga", 0.9975, 0.495, 0.9997], ["Ga", 0.1636, 0.8282, 0.9999], ["Ga", 0.9989, 0.9956, 0.0013], ["Ga", 0.1638, 0.3313, 0.9992], ["Ga", 0.3317, 0.6616, 0.9995], ["Ga", 0.3341, 0.1626, 0.0001], ["Ga", 0.4995, 0.4961, 1.0], ["Ga", 0.6621, 0.8281, 0.0043], ["Ga", 0.5009, 0.0006, 0.0001], ["Ga", 0.6677, 0.3315, 0.0001], ["Ga", 0.8312, 0.6634, 0.0008], ["Ga", 0.8294, 0.1571, 0.9979], ["N", 0.1653, 0.6623, 0.0136], ["N", 0.3302, 0.9952, 0.0141], ["N", 0.1665, 0.1653, 0.0132], ["N", 0.3313, 0.4965, 0.0141], ["N", 0.4939, 0.8304, 0.0146], ["N", 0.4989, 0.3295, 0.0143], ["N", 0.6645, 0.6606, 0.0152], ["N", 0.833, 0.9951, 0.0154], ["N", 0.6681, 0.164, 0.0141], ["N", 0.8336, 0.497, 0.0144], ["N", 1.0, 0.8303, 0.0147], ["N", 0.9955, 0.3271, 0.013], ["Ga", 0.1666, 0.6662, 0.0573], ["Ga", 0.3329, 0.9994, 0.0575], ["Ga", 0.1671, 0.167, 0.0573], ["Ga", 0.3332, 0.4997, 0.0574], ["Ga", 0.4982, 0.833, 0.058], ["Ga", 0.5001, 0.333, 0.0575], ["Ga", 0.6665, 0.6651, 0.0582], ["Ga", 0.834, 0.0005, 0.0582], ["Ga", 0.6674, 0.1664, 0.0573], ["Ga", 0.8335, 0.4994, 0.0576], ["Ga", 0.0002, 0.8329, 0.0579], ["Ga", 0.9991, 0.3322, 0.0569], ["N", 0.0, 0.5, 0.0719], ["N", 0.1667, 0.8333, 0.0719], ["N", 0.0, 0.0, 0.0719], ["N", 0.1667, 0.3333, 0.0719], ["N", 0.3333, 0.6667, 0.0719], ["N", 0.3333, 0.1667, 0.0719], ["N", 0.5, 0.5, 0.0719], ["N", 0.6667, 0.8333, 0.0719], ["N", 0.5, 0.0, 0.0719], ["N", 0.6667, 0.3333, 0.0719], ["N", 0.8333, 0.6667, 0.0719], ["N", 0.8333, 0.1667, 0.0719], ["Ga", 0.0, 0.5, 0.1153], ["Ga", 0.1667, 0.8333, 0.1153], ["Ga", 0.0, 0.0, 0.1153], ["Ga", 0.1667, 0.3333, 0.1153], ["Ga", 0.3333, 0.6667, 0.1153], ["Ga", 0.3333, 0.1667, 0.1153], ["Ga", 0.5, 0.5, 0.1153], ["Ga", 0.6667, 0.8333, 0.1153], ["Ga", 0.5, 0.0, 0.1153], ["Ga", 0.6667, 0.3333, 0.1153], ["Ga", 0.8333, 0.6667, 0.1153], ["Ga", 0.8333, 0.1667, 0.1153], ["N", 0.1667, 0.6667, 0.1295], ["N", 0.3333, 1.0, 0.1295], ["N", 0.1667, 0.1667, 0.1295], ["N", 0.3333, 0.5, 0.1295], ["N", 0.5, 0.8333, 0.1295], ["N", 0.5, 0.3333, 0.1295], ["N", 0.6667, 0.6667, 0.1295], ["N", 0.8333, 1.0, 0.1295], ["N", 0.6667, 0.1667, 0.1295], ["N", 0.8333, 0.5, 0.1295], ["N", 0.0, 0.8333, 0.1295], ["N", 1.0, 0.3333, 0.1295], ["Ga", 0.1667, 0.6667, 0.173], ["Ga", 0.3333, 1.0, 0.173], ["Ga", 0.1667, 0.1667, 0.173], ["Ga", 0.3333, 0.5, 0.173], ["Ga", 0.5, 0.8333, 0.173], ["Ga", 0.5, 0.3333, 0.173], ["Ga", 0.6667, 0.6667, 0.173], ["Ga", 0.8333, 1.0, 0.173], ["Ga", 0.6667, 0.1667, 0.173], ["Ga", 0.8333, 0.5, 0.173], ["Ga", 0.0, 0.8333, 0.173], ["Ga", 1.0, 0.3333, 0.173], ["N", 0.0, 0.5, 0.1872], ["N", 0.1667, 0.8333, 0.1872], ["N", 0.0, 0.0, 0.1872], ["N", 0.1667, 0.3333, 0.1872], ["N", 0.3333, 0.6667, 0.1872], ["N", 0.3333, 0.1667, 0.1872], ["N", 0.5, 0.5, 0.1872], ["N", 0.6667, 0.8333, 0.1872], ["N", 0.5, 0.0, 0.1872], ["N", 0.6667, 0.3333, 0.1872], ["N", 0.8333, 0.6667, 0.1872], ["N", 0.8333, 0.1667, 0.1872], ["Ga", 0.0, 0.5, 0.2306], ["Ga", 0.1667, 0.8333, 0.2306], ["Ga", 0.0, 0.0, 0.2306], ["Ga", 0.1667, 0.3333, 0.2306], ["Ga", 0.3333, 0.6667, 0.2306], ["Ga", 0.3333, 0.1667, 0.2306], ["Ga", 0.5, 0.5, 0.2306], ["Ga", 0.6667, 0.8333, 0.2306], ["Ga", 0.5, 0.0, 0.2306], ["Ga", 0.6667, 0.3333, 0.2306], ["Ga", 0.8333, 0.6667, 0.2306], ["Ga", 0.8333, 0.1667, 0.2306], ["N", 0.1667, 0.6667, 0.2449], ["N", 0.3333, 1.0, 0.2449], ["N", 0.1667, 0.1667, 0.2449], ["N", 0.3333, 0.5, 0.2449], ["N", 0.5, 0.8333, 0.2449], ["N", 0.5, 0.3333, 0.2449], ["N", 0.6667, 0.6667, 0.2449], ["N", 0.8333, 1.0, 0.2449], ["N", 0.6667, 0.1667, 0.2449], ["N", 0.8333, 0.5, 0.2449], ["N", 0.0, 0.8333, 0.2449], ["N", 1.0, 0.3333, 0.2449], ["H", 0.3333, 1.0, 0.2675], ["H", 0.1667, 0.1667, 0.2675], ["H", 0.3333, 0.5, 0.2675], ["H", 0.5, 0.8333, 0.2675], ["H", 0.6667, 0.6667, 0.2675], ["H", 0.6667, 0.1667, 0.2675], ["H", 0.8333, 0.5, 0.2675], ["H", 0.0, 0.8333, 0.2675], ["H", 1.0, 0.3333, 0.2675], ["O", 0.6623, 0.1876, 0.8988], ["O", 0.838, 0.0311, 0.8993], ["O", 0.3548, 0.9451, 0.7651], ["O", 0.4889, 0.4952, 0.9593], ["O", 0.1778, 0.1573, 0.9015], ["Lu", 0.2204, 0.0291, 0.7491], ["O", 0.4925, 0.043, 0.6639], ["O", 0.9625, 0.4679, 0.662], ["O", 0.361, 0.2944, 0.8433], ["O", 0.3356, 0.4983, 0.9068], ["O", 0.7201, 0.9298, 0.7272], ["O", 0.6498, 0.8374, 0.6645], ["Lu", 0.5714, 0.9754, 0.7487], ["Hf", 0.8884, 0.7221, 0.7597], ["O", 0.0165, 0.8068, 0.9034], ["Hf", 0.8155, 0.9478, 0.9402], ["Lu", 0.3478, 0.1398, 0.8732], ["O", 0.5068, 0.5433, 0.6651], ["O", 0.0152, 0.5085, 0.9576], ["O", 0.9095, 0.4001, 0.7241], ["Lu", 0.9532, 0.5429, 0.8081], ["O", 0.6634, 0.3264, 0.9597], ["O", 0.2987, 0.2258, 0.7255], ["Hf", 0.0023, 0.917, 0.8259], ["O", 0.8561, 0.5326, 0.8982], ["Lu", 0.1228, 0.743, 0.8678], ["Lu", 0.2506, 0.7253, 0.7517], ["O", 0.7188, 0.7537, 0.9115], ["O", 0.7673, 0.3846, 0.8355], ["Hf", 0.5035, 0.7003, 0.6913], ["O", 0.5242, 0.8576, 0.9066], ["O", 0.1856, 0.9534, 0.8491], ["O", 0.4915, 0.0153, 0.9593], ["O", 0.8546, 0.6414, 0.7199], ["O", 0.3299, 0.6566, 0.957], ["Lu", 0.3521, 0.8402, 0.9328], ["O", 0.2345, 0.4323, 0.8303], ["O", 0.7244, 0.0238, 0.7844], ["O", 0.1903, 0.0521, 0.7961], ["O", 0.8192, 0.1512, 0.6614], ["O", 0.0075, 0.0006, 0.6667], ["Lu", 0.7143, 0.1766, 0.8157], ["Hf", 0.8716, 0.3854, 0.8739], ["Hf", 0.7244, 0.3489, 0.7523], ["O", 0.8401, 0.6918, 0.6627], ["O", 0.9822, 0.1721, 0.7174], ["Hf", 0.2166, 0.2588, 0.8097], ["O", 0.021, 0.3631, 0.8997], ["O", 0.003, 0.9184, 0.7345], ["O", 0.8182, 0.8603, 0.8464], ["O", 0.6522, 0.351, 0.6658], ["O", 0.1559, 0.8189, 0.9577], ["O", 0.3285, 0.6678, 0.6647], ["Lu", 0.8977, 0.0307, 0.757], ["O", 0.1461, 0.5528, 0.7831], ["Lu", 0.6778, 0.541, 0.6905], ["Lu", 0.3349, 0.9782, 0.8128], ["Lu", 0.0192, 0.8028, 0.6916], ["O", 0.2642, 0.7733, 0.8307], ["Lu", 0.5658, 0.3646, 0.8193], ["O", 0.6402, 0.1694, 0.7226], ["O", 0.2739, 0.9885, 0.7069], ["O", 0.8208, 0.1106, 0.9587], ["O", 0.0362, 0.5265, 0.8504], ["O", 0.8469, 0.6647, 0.9606], ["O", 0.3396, 0.9995, 0.9078], ["O", 0.4906, 0.1482, 0.8369], ["O", 0.4331, 0.8067, 0.718], ["Lu", 0.8299, 0.003, 0.6873], ["Hf", 0.9721, 0.6473, 0.9342], ["O", 0.1518, 0.8127, 0.6576], ["Lu", 0.4613, 0.1887, 0.6947], ["Hf", 0.3074, 0.6339, 0.8147], ["Lu", 0.7956, 0.2957, 0.6858], ["O", 0.87, 0.3403, 0.7824], ["O", 0.5915, 0.2229, 0.7826], ["Lu", 0.1622, 0.199, 0.6887], ["O", 0.169, 0.3473, 0.9576], ["O", 0.059, 0.1186, 0.8373], ["Hf", 0.5369, 0.1879, 0.9329], ["O", 0.6158, 0.5294, 0.852], ["O", 0.6064, 0.9715, 0.8402], ["Lu", 0.7916, 0.6849, 0.8756], ["O", 0.6475, 0.8198, 0.9638], ["O", 0.0761, 0.2194, 0.7767], ["O", 0.1666, 0.6641, 0.9097], ["O", 0.4764, 0.6772, 0.839], ["Lu", 0.4147, 0.4313, 0.7425], ["O", 0.8415, 0.1985, 0.8562], ["O", 0.4052, 0.3732, 0.787], ["Lu", 0.1362, 0.5153, 0.6889], ["Lu", 0.4141, 0.4917, 0.8625], ["Lu", 0.3333, 0.3259, 0.9343], ["Lu", 0.0172, 0.1855, 0.8783], ["Lu", 0.1533, 0.9869, 0.9311], ["O", 0.7691, 0.5287, 0.7791], ["Lu", 0.6549, 0.8385, 0.8157], ["O", 0.5714, 0.6194, 0.7211], ["O", 0.1455, 0.6969, 0.7105], ["O", 0.4409, 0.7528, 0.7825], ["Lu", 0.0456, 0.3688, 0.754], ["O", 0.0617, 0.7427, 0.7741], ["O", 0.2457, 0.4854, 0.7276], ["Hf", 0.1573, 0.4899, 0.9307], ["O", 0.8619, 0.8572, 0.7879], ["O", 0.3352, 0.1567, 0.9582], ["O", 0.584, 0.379, 0.7255], ["O", 0.4735, 0.2962, 0.9061], ["Hf", 0.6635, 0.0203, 0.8823], ["O", 0.1586, 0.356, 0.6637], ["O", 0.3292, 0.204, 0.6627], ["Lu", 0.3266, 0.859, 0.6832], ["O", 0.9932, 0.9827, 0.9592], ["O", 0.9519, 0.7158, 0.8378], ["Lu", 0.5241, 0.6679, 0.9323]]}, "structure_after_r2scan": {"lattice_angstrom": [[9.567, 5.524, 0.0], [-9.567, 5.524, 0.0], [0.0, 0.0, 45.042]], "sites_fractional": [["Ga", 0.9925, 0.4974, 0.6221], ["Ga", 0.1648, 0.833, 0.619], ["Ga", 0.0026, 0.9998, 0.6241], ["Ga", 0.1636, 0.3373, 0.6228], ["Ga", 0.33, 0.6656, 0.6221], ["Ga", 0.3315, 0.1712, 0.6232], ["Ga", 0.4976, 0.5037, 0.6243], ["Ga", 0.662, 0.8326, 0.6228], ["Ga", 0.5013, 0.0114, 0.6237], ["Ga", 0.6636, 0.3391, 0.6235], ["Ga", 0.8345, 0.6731, 0.6228], ["Ga", 0.8333, 0.1661, 0.6209], ["N", 0.1633, 0.6617, 0.6077], ["N", 0.3332, 0.0053, 0.6082], ["N", 0.1632, 0.1689, 0.6092], ["N", 0.3327, 0.5016, 0.6086], ["N", 0.4969, 0.8383, 0.6098], ["N", 0.4986, 0.3383, 0.6091], ["N", 0.6646, 0.6687, 0.6088], ["N", 0.8328, 0.9968, 0.6093], ["N", 0.6681, 0.1737, 0.6088], ["N", 0.8295, 0.5038, 0.6086], ["N", 0.9991, 0.8368, 0.6075], ["N", 0.9974, 0.3332, 0.6076], ["Ga", 0.1662, 0.6651, 0.5648], ["Ga", 0.3341, 0.0016, 0.5651], ["Ga", 0.166, 0.1667, 0.5657], ["Ga", 0.3336, 0.4999, 0.5654], ["Ga", 0.4996, 0.8343, 0.5657], ["Ga", 0.5001, 0.3344, 0.5657], ["Ga", 0.6663, 0.6665, 0.5656], ["Ga", 0.8338, 0.999, 0.5655], ["Ga", 0.6666, 0.168, 0.5654], ["Ga", 0.8326, 0.5004, 0.5654], ["Ga", 0.9991, 0.8339, 0.5648], ["Ga", 0.0003, 0.3336, 0.5649], ["N", 0.0, 0.5, 0.551], ["N", 0.1667, 0.8333, 0.551], ["N", 0.0, 0.0, 0.551], ["N", 0.1667, 0.3333, 0.551], ["N", 0.3333, 0.6667, 0.551], ["N", 0.3333, 0.1667, 0.551], ["N", 0.5, 0.5, 0.551], ["N", 0.6667, 0.8333, 0.551], ["N", 0.5, 0.0, 0.551], ["N", 0.6667, 0.3333, 0.551], ["N", 0.8333, 0.6667, 0.551], ["N", 0.8333, 0.1667, 0.551], ["Ga", 0.0, 0.5, 0.5076], ["Ga", 0.1667, 0.8333, 0.5076], ["Ga", 0.0, 0.0, 0.5076], ["Ga", 0.1667, 0.3333, 0.5076], ["Ga", 0.3333, 0.6667, 0.5076], ["Ga", 0.3333, 0.1667, 0.5076], ["Ga", 0.5, 0.5, 0.5076], ["Ga", 0.6667, 0.8333, 0.5076], ["Ga", 0.5, 0.0, 0.5076], ["Ga", 0.6667, 0.3333, 0.5076], ["Ga", 0.8333, 0.6667, 0.5076], ["Ga", 0.8333, 0.1667, 0.5076], ["N", 0.1667, 0.6667, 0.4934], ["N", 0.3333, 1.0, 0.4934], ["N", 0.1667, 0.1667, 0.4934], ["N", 0.3333, 0.5, 0.4934], ["N", 0.5, 0.8333, 0.4934], ["N", 0.5, 0.3333, 0.4934], ["N", 0.6667, 0.6667, 0.4934], ["N", 0.8333, 1.0, 0.4934], ["N", 0.6667, 0.1667, 0.4934], ["N", 0.8333, 0.5, 0.4934], ["N", 0.0, 0.8333, 0.4934], ["N", 1.0, 0.3333, 0.4934], ["Ga", 0.1667, 0.6667, 0.4499], ["Ga", 0.3333, 1.0, 0.4499], ["Ga", 0.1667, 0.1667, 0.4499], ["Ga", 0.3333, 0.5, 0.4499], ["Ga", 0.5, 0.8333, 0.4499], ["Ga", 0.5, 0.3333, 0.4499], ["Ga", 0.6667, 0.6667, 0.4499], ["Ga", 0.8333, 1.0, 0.4499], ["Ga", 0.6667, 0.1667, 0.4499], ["Ga", 0.8333, 0.5, 0.4499], ["Ga", 0.0, 0.8333, 0.4499], ["Ga", 1.0, 0.3333, 0.4499], ["N", 0.0, 0.5, 0.4357], ["N", 0.1667, 0.8333, 0.4357], ["N", 0.0, 0.0, 0.4357], ["N", 0.1667, 0.3333, 0.4357], ["N", 0.3333, 0.6667, 0.4357], ["N", 0.3333, 0.1667, 0.4357], ["N", 0.5, 0.5, 0.4357], ["N", 0.6667, 0.8333, 0.4357], ["N", 0.5, 0.0, 0.4357], ["N", 0.6667, 0.3333, 0.4357], ["N", 0.8333, 0.6667, 0.4357], ["N", 0.8333, 0.1667, 0.4357], ["Ga", 0.0, 0.5, 0.3923], ["Ga", 0.1667, 0.8333, 0.3923], ["Ga", 0.0, 0.0, 0.3923], ["Ga", 0.1667, 0.3333, 0.3923], ["Ga", 0.3333, 0.6667, 0.3923], ["Ga", 0.3333, 0.1667, 0.3923], ["Ga", 0.5, 0.5, 0.3923], ["Ga", 0.6667, 0.8333, 0.3923], ["Ga", 0.5, 0.0, 0.3923], ["Ga", 0.6667, 0.3333, 0.3923], ["Ga", 0.8333, 0.6667, 0.3923], ["Ga", 0.8333, 0.1667, 0.3923], ["N", 0.1667, 0.6667, 0.3781], ["N", 0.3333, 1.0, 0.3781], ["N", 0.1667, 0.1667, 0.3781], ["N", 0.3333, 0.5, 0.3781], ["N", 0.5, 0.8333, 0.3781], ["N", 0.5, 0.3333, 0.3781], ["N", 0.6667, 0.6667, 0.3781], ["N", 0.8333, 1.0, 0.3781], ["N", 0.6667, 0.1667, 0.3781], ["N", 0.8333, 0.5, 0.3781], ["N", 0.0, 0.8333, 0.3781], ["N", 1.0, 0.3333, 0.3781], ["H", 0.3333, 1.0, 0.3554], ["H", 0.1667, 0.1667, 0.3554], ["H", 0.3333, 0.5, 0.3554], ["H", 0.5, 0.8333, 0.3554], ["H", 0.6667, 0.6667, 0.3554], ["H", 0.6667, 0.1667, 0.3554], ["H", 0.8333, 0.5, 0.3554], ["H", 0.0, 0.8333, 0.3554], ["H", 1.0, 0.3333, 0.3554], ["Ga", 0.0012, 0.4969, 0.9994], ["Ga", 0.1675, 0.8301, 0.9999], ["Ga", 0.0024, 0.9973, 0.0014], ["Ga", 0.1679, 0.3332, 0.9991], ["Ga", 0.3357, 0.6637, 0.9995], ["Ga", 0.3372, 0.1644, 0.0001], ["Ga", 0.5031, 0.4983, 0.0001], ["Ga", 0.666, 0.8301, 0.0044], ["Ga", 0.5042, 0.003, 0.0005], ["Ga", 0.6707, 0.3332, 0.0004], ["Ga", 0.8352, 0.6649, 0.0006], ["Ga", 0.8325, 0.1594, 0.9981], ["N", 0.1687, 0.6639, 0.0136], ["N", 0.3335, 0.9971, 0.0143], ["N", 0.1696, 0.167, 0.0134], ["N", 0.3348, 0.4985, 0.0142], ["N", 0.4978, 0.8325, 0.0146], ["N", 0.502, 0.3313, 0.0144], ["N", 0.6686, 0.6626, 0.0153], ["N", 0.8365, 0.9972, 0.0155], ["N", 0.6714, 0.1661, 0.0144], ["N", 0.8374, 0.4987, 0.0144], ["N", 0.0034, 0.832, 0.0148], ["N", 0.9992, 0.3292, 0.0129], ["Ga", 0.167, 0.6663, 0.0572], ["Ga", 0.3331, 0.9996, 0.0575], ["Ga", 0.1674, 0.1673, 0.0572], ["Ga", 0.3335, 0.4999, 0.0574], ["Ga", 0.4986, 0.8333, 0.0579], ["Ga", 0.5003, 0.3332, 0.0575], ["Ga", 0.667, 0.6653, 0.0581], ["Ga", 0.8344, 0.0008, 0.0581], ["Ga", 0.6678, 0.1667, 0.0574], ["Ga", 0.834, 0.4997, 0.0575], ["Ga", 0.0005, 0.8331, 0.0578], ["Ga", 0.9995, 0.3325, 0.0568], ["N", 0.0, 0.5, 0.0719], ["N", 0.1667, 0.8333, 0.0719], ["N", 0.0, 0.0, 0.0719], ["N", 0.1667, 0.3333, 0.0719], ["N", 0.3333, 0.6667, 0.0719], ["N", 0.3333, 0.1667, 0.0719], ["N", 0.5, 0.5, 0.0719], ["N", 0.6667, 0.8333, 0.0719], ["N", 0.5, 0.0, 0.0719], ["N", 0.6667, 0.3333, 0.0719], ["N", 0.8333, 0.6667, 0.0719], ["N", 0.8333, 0.1667, 0.0719], ["Ga", 0.0, 0.5, 0.1153], ["Ga", 0.1667, 0.8333, 0.1153], ["Ga", 0.0, 0.0, 0.1153], ["Ga", 0.1667, 0.3333, 0.1153], ["Ga", 0.3333, 0.6667, 0.1153], ["Ga", 0.3333, 0.1667, 0.1153], ["Ga", 0.5, 0.5, 0.1153], ["Ga", 0.6667, 0.8333, 0.1153], ["Ga", 0.5, 0.0, 0.1153], ["Ga", 0.6667, 0.3333, 0.1153], ["Ga", 0.8333, 0.6667, 0.1153], ["Ga", 0.8333, 0.1667, 0.1153], ["N", 0.1667, 0.6667, 0.1295], ["N", 0.3333, 1.0, 0.1295], ["N", 0.1667, 0.1667, 0.1295], ["N", 0.3333, 0.5, 0.1295], ["N", 0.5, 0.8333, 0.1295], ["N", 0.5, 0.3333, 0.1295], ["N", 0.6667, 0.6667, 0.1295], ["N", 0.8333, 1.0, 0.1295], ["N", 0.6667, 0.1667, 0.1295], ["N", 0.8333, 0.5, 0.1295], ["N", 0.0, 0.8333, 0.1295], ["N", 1.0, 0.3333, 0.1295], ["Ga", 0.1667, 0.6667, 0.173], ["Ga", 0.3333, 1.0, 0.173], ["Ga", 0.1667, 0.1667, 0.173], ["Ga", 0.3333, 0.5, 0.173], ["Ga", 0.5, 0.8333, 0.173], ["Ga", 0.5, 0.3333, 0.173], ["Ga", 0.6667, 0.6667, 0.173], ["Ga", 0.8333, 1.0, 0.173], ["Ga", 0.6667, 0.1667, 0.173], ["Ga", 0.8333, 0.5, 0.173], ["Ga", 0.0, 0.8333, 0.173], ["Ga", 1.0, 0.3333, 0.173], ["N", 0.0, 0.5, 0.1872], ["N", 0.1667, 0.8333, 0.1872], ["N", 0.0, 0.0, 0.1872], ["N", 0.1667, 0.3333, 0.1872], ["N", 0.3333, 0.6667, 0.1872], ["N", 0.3333, 0.1667, 0.1872], ["N", 0.5, 0.5, 0.1872], ["N", 0.6667, 0.8333, 0.1872], ["N", 0.5, 0.0, 0.1872], ["N", 0.6667, 0.3333, 0.1872], ["N", 0.8333, 0.6667, 0.1872], ["N", 0.8333, 0.1667, 0.1872], ["Ga", 0.0, 0.5, 0.2306], ["Ga", 0.1667, 0.8333, 0.2306], ["Ga", 0.0, 0.0, 0.2306], ["Ga", 0.1667, 0.3333, 0.2306], ["Ga", 0.3333, 0.6667, 0.2306], ["Ga", 0.3333, 0.1667, 0.2306], ["Ga", 0.5, 0.5, 0.2306], ["Ga", 0.6667, 0.8333, 0.2306], ["Ga", 0.5, 0.0, 0.2306], ["Ga", 0.6667, 0.3333, 0.2306], ["Ga", 0.8333, 0.6667, 0.2306], ["Ga", 0.8333, 0.1667, 0.2306], ["N", 0.1667, 0.6667, 0.2449], ["N", 0.3333, 1.0, 0.2449], ["N", 0.1667, 0.1667, 0.2449], ["N", 0.3333, 0.5, 0.2449], ["N", 0.5, 0.8333, 0.2449], ["N", 0.5, 0.3333, 0.2449], ["N", 0.6667, 0.6667, 0.2449], ["N", 0.8333, 1.0, 0.2449], ["N", 0.6667, 0.1667, 0.2449], ["N", 0.8333, 0.5, 0.2449], ["N", 0.0, 0.8333, 0.2449], ["N", 1.0, 0.3333, 0.2449], ["H", 0.3333, 1.0, 0.2675], ["H", 0.1667, 0.1667, 0.2675], ["H", 0.3333, 0.5, 0.2675], ["H", 0.5, 0.8333, 0.2675], ["H", 0.6667, 0.6667, 0.2675], ["H", 0.6667, 0.1667, 0.2675], ["H", 0.8333, 0.5, 0.2675], ["H", 0.0, 0.8333, 0.2675], ["H", 1.0, 0.3333, 0.2675], ["O", 0.6791, 0.1928, 0.8993], ["O", 0.8524, 0.0364, 0.8996], ["O", 0.3598, 0.9388, 0.7657], ["O", 0.4981, 0.4991, 0.9596], ["O", 0.1904, 0.1612, 0.9017], ["Lu", 0.2281, 0.0269, 0.7497], ["O", 0.4976, 0.0397, 0.6642], ["O", 0.9611, 0.4612, 0.662], ["O", 0.3762, 0.2937, 0.8428], ["O", 0.3478, 0.5025, 0.9068], ["O", 0.726, 0.9202, 0.7279], ["O", 0.6493, 0.8314, 0.6649], ["Lu", 0.5758, 0.9631, 0.7498], ["Hf", 0.8929, 0.712, 0.7607], ["O", 0.0281, 0.8089, 0.9033], ["Hf", 0.8237, 0.953, 0.9402], ["Lu", 0.3598, 0.1401, 0.8733], ["O", 0.5106, 0.5365, 0.6651], ["O", 0.0261, 0.5116, 0.9576], ["O", 0.9178, 0.3914, 0.7235], ["Lu", 0.9634, 0.5362, 0.8081], ["O", 0.6702, 0.3278, 0.9602], ["O", 0.3061, 0.2209, 0.7252], ["Hf", 0.0168, 0.9161, 0.8264], ["O", 0.869, 0.5344, 0.8981], ["Lu", 0.1333, 0.7392, 0.8675], ["Lu", 0.2525, 0.7209, 0.7525], ["O", 0.7291, 0.7552, 0.9113], ["O", 0.7789, 0.3816, 0.8354], ["Hf", 0.5033, 0.6902, 0.6913], ["O", 0.5426, 0.8678, 0.908], ["O", 0.1999, 0.9514, 0.8497], ["O", 0.5001, 0.0193, 0.9598], ["O", 0.859, 0.6356, 0.7205], ["O", 0.3409, 0.6615, 0.9573], ["Lu", 0.3639, 0.8449, 0.9327], ["O", 0.2469, 0.4293, 0.8307], ["O", 0.7347, 0.018, 0.7847], ["O", 0.2036, 0.049, 0.797], ["O", 0.8236, 0.1447, 0.6616], ["O", 0.0128, 0.9993, 0.667], ["Lu", 0.7258, 0.1726, 0.8159], ["Hf", 0.8812, 0.3848, 0.8741], ["Hf", 0.7296, 0.3377, 0.7526], ["O", 0.8439, 0.6915, 0.6633], ["O", 0.986, 0.1623, 0.7181], ["Hf", 0.2281, 0.2564, 0.8098], ["O", 0.0317, 0.3654, 0.9], ["O", 0.0111, 0.91, 0.7358], ["O", 0.8345, 0.8632, 0.8473], ["O", 0.654, 0.346, 0.6659], ["O", 0.1659, 0.823, 0.9579], ["O", 0.3289, 0.661, 0.6648], ["Lu", 0.904, 0.0208, 0.7574], ["O", 0.1571, 0.5444, 0.7833], ["Lu", 0.6831, 0.5357, 0.6909], ["Lu", 0.351, 0.9775, 0.8134], ["Lu", 0.0243, 0.7979, 0.6928], ["O", 0.2805, 0.7721, 0.8313], ["Lu", 0.5803, 0.364, 0.8193], ["O", 0.6449, 0.1604, 0.7233], ["O", 0.2824, 0.9828, 0.708], ["O", 0.8272, 0.114, 0.959], ["O", 0.0468, 0.5243, 0.8505], ["O", 0.8579, 0.665, 0.9607], ["O", 0.3528, 0.0066, 0.9091], ["O", 0.506, 0.1462, 0.8384], ["O", 0.4357, 0.7975, 0.7184], ["Lu", 0.8326, 0.9952, 0.6877], ["Hf", 0.9834, 0.65, 0.9341], ["O", 0.1571, 0.8097, 0.6583], ["Lu", 0.4632, 0.1835, 0.6951], ["Hf", 0.3201, 0.6315, 0.8147], ["Lu", 0.7949, 0.286, 0.6858], ["O", 0.8783, 0.333, 0.7822], ["O", 0.5984, 0.2134, 0.7832], ["Lu", 0.1663, 0.1999, 0.6892], ["O", 0.1796, 0.3513, 0.9577], ["O", 0.0752, 0.118, 0.8381], ["Hf", 0.549, 0.1908, 0.9326], ["O", 0.6306, 0.5301, 0.8519], ["O", 0.6203, 0.969, 0.8406], ["Lu", 0.8049, 0.6866, 0.8758], ["O", 0.6582, 0.822, 0.964], ["O", 0.0855, 0.2105, 0.7769], ["O", 0.1799, 0.6682, 0.9099], ["O", 0.4898, 0.6733, 0.8384], ["Lu", 0.4221, 0.4248, 0.7425], ["O", 0.8547, 0.1989, 0.8561], ["O", 0.4165, 0.3706, 0.7869], ["Lu", 0.1335, 0.5088, 0.6897], ["Lu", 0.4272, 0.4892, 0.8625], ["Lu", 0.3449, 0.3296, 0.934], ["Lu", 0.032, 0.19, 0.8782], ["Lu", 0.1609, 0.9894, 0.9309], ["O", 0.7726, 0.5179, 0.7798], ["Lu", 0.6697, 0.8359, 0.8164], ["O", 0.5758, 0.6128, 0.7209], ["O", 0.1486, 0.6923, 0.7111], ["O", 0.4505, 0.7505, 0.7822], ["Lu", 0.053, 0.3585, 0.7538], ["O", 0.0643, 0.7279, 0.7749], ["O", 0.2491, 0.4708, 0.7262], ["Hf", 0.1683, 0.4929, 0.9305], ["O", 0.8713, 0.8499, 0.7889], ["O", 0.3395, 0.1594, 0.9586], ["O", 0.591, 0.3722, 0.726], ["O", 0.4857, 0.2999, 0.9061], ["Hf", 0.679, 0.0253, 0.8823], ["O", 0.1592, 0.3526, 0.6635], ["O", 0.3309, 0.1985, 0.6631], ["Lu", 0.3334, 0.8547, 0.6837], ["O", 0.9993, 0.9842, 0.9594], ["O", 0.9639, 0.7144, 0.8379], ["Lu", 0.5353, 0.6716, 0.9321]]}, "definitions": "The barrier for holes is the channel's valence edge less the insulator's, and that for electrons is the insulator's conduction edge less the channel's. By our own rule, the glass's valence edge passes over one filled level for every 20 anions, which in oxides usually puts it 0.2 to 0.7 eV under the highest, and with nitrogen can put it further. Its conduction edge passes over up to as many empty levels that are spread over fewer than ten atoms.", "run_times": ["r²SCAN and HSE06 on the channel's crystal (4 atoms): 11 s on 16 vCPUs (Intel Xeon).", "melt, quench and vibrations of the glass with PET-MAD, 6 runs (98 atoms): 1,496 to 2,487 s each on 4 vCPUs (AMD EPYC, Intel Xeon).", "r²SCAN relaxation of the glass in the DFT code, 6 runs (98 atoms): 164 to 827 s each on 16 vCPUs (AMD EPYC, Intel Xeon).", "levels of the glass in the DFT code, once with HSE06 and twice with dielectric-dependent PBE0, 6 runs (98 atoms): 479 to 1,295 s each on 16 vCPUs (AMD EPYC, Intel Xeon).", "melt and quench of the insulator on the channel with PET-MAD, 10 runs (283 atoms): 950 to 2,119 s each on 16 vCPUs (AMD EPYC, Intel Xeon).", "r²SCAN relaxation of the stack in the DFT code, 10 runs (373 atoms): 383 to 967 s each on 16 vCPUs (AMD EPYC, Intel Xeon)."]}